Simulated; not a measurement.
{"formula": "PtAs2", "space_group": "Pnnm", "property": "plasma frequency and Fermi velocity", "method": {"name": "r²SCAN", "program": "The DFT code and BoltzTraP2 26.3.1", "known_error": "In our tests on 28 metals, its plasma frequencies missed the measured ones by 13% in the median and were mostly too high, most of all in the magnets Fe and FeSn, at 1.7 and 2.6 times the measured."}, "notes": ["BoltzTraP2 interpolated the bands from 756 irreducible k-points. The sums over the Fermi surface are at 300 K, without spin–orbit coupling. The plasma frequency is Drude's, unscreened. All electrons are taken to have one mean free path λ, which isn't calculated. Correlations that make electrons heavier are left out."], "caution": "The crystal's structure or ground state is in some doubt; see the notes after the results.", "values": {"plasma_frequency_eV": 2.18, "rms_fermi_velocity_1e5_m_per_s": 6.22, "resistivity_times_mean_free_path_1e-16_ohm_m2": 66.4, "lowest_plasma_frequency_eV": 2.07, "highest_plasma_frequency_eV": 2.33, "resistivity_times_mean_free_path_along_best_axis_1e-16_ohm_m2": 58.1, "resistivity_times_mean_free_path_along_worst_axis_1e-16_ohm_m2": 73.5}, "structure": {"cell": {"a": 4.833, "b": 6.022, "c": 3.855}, "sites": [["Pt", "2a", 0, 0, 0], ["As", "4g", 0.2024, 0.3794, 0]], "relaxed_in": "r²SCAN", "starting_structure": "a calculated one from the Alexandria database"}, "ground_state": {"method": "r²SCAN", "program": "dft", "energy_above_hull_meV_per_atom": 36, "magnetic_order": "none"}, "notes_on_the_results": {"notes": ["The plasma frequency is 2.33 eV along c, 2.14 along a and 2.07 along b, with a root mean square of 2.18. On their own k-mesh, these sums have 0.088 states per eV and atom at the Fermi level.", "The resistivity times λ is 58.1 × 10⁻¹⁶ Ω m² along c, 69.5 along a and 73.5 along b, with a harmonic mean of 66.4.", "The remaining notes are on the crystal's structure and ground state.", "The crystal lies 36 meV per atom above another structure of this formula, a measured one (COD 9012408) in space group Pa-3."]}, "run_times": {"this_property": ["r²SCAN single point with band energies (6 atoms, 400 k-points, bands at 120 k-points): 16 s on 4 vCPUs (Intel Xeon).", "r²SCAN single point with band energies, 4 runs (6 atoms, 400 k-points): from 7 s (bands at 756 k-points) to 15 s (bands at 300 k-points) on 16 vCPUs, summing to 44 s.", "BoltzTraP2, band interpolation and Boltzmann transport, 3 runs (6 atoms): from 3 s (4 bands, 120 irreducible k-points) to 7 s (5 bands, 756 irreducible k-points) on 4 vCPUs (AMD EPYC), summing to 15 s.", "Together these used 14 vCPU-minutes."]}}